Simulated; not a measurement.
{"formula": "KAs4O6(N3)", "space_group": "P6/mmm", "property": "lattice thermal conductivity", "of": {"temperature_K": 600}, "method": {"name": "the phonons' Boltzmann equation with three-phonon, four-phonon and isotope scattering, and wave-like tunnelling between branches, on forces from r²SCAN", "program": "The DFT code, phono3py 4.13 and FourPhonon 1.3, with our own scripts for the force constants", "known_error": "In our tests near 300 K, some in PBEsol, crystals that were too anharmonic for this method or had imaginary modes came out at 0.3 to 4 times the measured value."}, "notes": ["Wavevectors q are in the reciprocal axes of the conventional cell.", "The remaining notes are on the crystal's structure and ground state.", "r²SCAN makes azides too stable beside N₂. So an azide can seem stable though the real one would release energy by giving off N₂.", "The gap in r²SCAN is typically 20 to 30% too narrow, by our tests."], "caution": "Some of these results are doubtful; see the notes after them.", "values": {"conductivity_W_per_m_K": null}, "structure": {"cell": {"a": 5.237, "c": 9.551}, "sites": [["K", "1a", 0, 0, 0], ["As", "4h", "1/3", "2/3", 0.2714], ["O", "6i", 0.5, 0, 0.1698], ["N", "1b", 0, 0, 0.5], ["N", "2e", 0, 0, 0.3767]], "relaxed_in": "r²SCAN", "starting_structure": "a measured one from the Crystallography Open Database"}, "ground_state": {"method": "r²SCAN", "program": "dft", "energy_above_hull_meV_per_atom": 99, "magnetic_order": "none"}, "notes_on_the_results": {"notes": ["The conductivity isn't settled, since the calculation gives its phonons a mean width of 31.8% of their frequencies, counting none as over 100%, which is too wide for the method, whose limit is 8%. That width may be the method's error, since the crystal has stiff bonds, with phonons up to 2141 cm⁻¹, and where such bonds swing, as in a molecular ion, this method can overstate four-phonon scattering. Without four-phonon scattering, whose calculated rates are unsure once they are so high, the mean width would be 5.7%. The fitted force constants give no imaginary phonon.", "The solution itself came to 1.66 W/(m K), as a mean over directions. That and the figures below may be far off, and count as no values. In our tests, crystals that were too anharmonic mostly came out at 0.4 to 0.9 times their measured conductivities, but CuI at 4 times. The force constants were fitted to the forces in 56 randomly displaced supercells, with Born charges found by perturbation theory with r²SCAN.", "By direction, the solution came to 1.60 W/(m K) in the plane of a and b, and 1.76 along c.", "The heat capacity is 2.29 MJ/(m³ K). In displacements as large as classical thermal motion's, the cubic forces are 23% of the harmonic ones. The strongest bonds set that figure, which says little of a loosely held atom. Over all the modes, most of which carry little heat, the phonons' widths are on average 31.8% of their frequencies, and would be 5.7% without four-phonon scattering. Four-phonon collisions make 40% of the scattering of those that carry the heat.", "Half of the heat is carried by phonons below 70 cm⁻¹, and nine tenths below 607, in a spectrum that reaches 2141 and whose widest gap runs from 1362 to 2051. Half is carried by free paths of over 1.3 nm, in modes that hold 4.9% of the heat capacity. Half is carried by phonons that are faster than 3.4 km/s, and half by those that live longer than 0.53 ps. These medians follow whichever modes still carry the heat, so more scattering can raise them.", "By frequency, in steps of 100 cm⁻¹ from zero, the shares of the heat are 55, 16, 15, 2, 0, 3, 4 and 6%. By branch, counted from the lowest at each wavevector, the first 6 carry 12, 15, 6, 15, 3 and 1%, and the other 36 together 47%.", "These are the 8 modes with the largest shares of the heat on this mesh of 605 wavevectors, each with its number of equivalent wavevectors, its frequency, speed and lifetime, and their joint share: branch 4 at q = (1/11, 0, 0), ×6, 43 cm⁻¹, 5.9 km/s, 4.3 ps, 5.9%; branch 2 at q = (1/11, 0, 1/5), ×12, 23 cm⁻¹, 2.9 km/s, 5.7 ps, 3.5%; branch 4 at q = (1/11, 0, 1/5), ×12, 44 cm⁻¹, 5.9 km/s, 1.2 ps, 3.1%; branch 2 at q = (1/11, 0, 0), ×6, 23 cm⁻¹, 3.0 km/s, 5.4 ps, 1.9%; branch 4 at q = (1/11, 0, 2/5), ×12, 45 cm⁻¹, 5.7 km/s, 0.97 ps, 1.6%; branch 1 at q = (1/11, 0, 1/5), ×12, 20 cm⁻¹, 2.6 km/s, 3.2 ps, 1.5%; branch 2 at q = (1/11, 1/11, 0), ×6, 41 cm⁻¹, 3.4 km/s, 4.2 ps, 1.5%; branch 2 at q = (1/11, 1/11, 1/5), ×12, 42 cm⁻¹, 3.4 km/s, 2.0 ps, 1.3%. The modes nearest Γ also stand for the longer waves that the mesh misses, so their shares, and those of the lowest frequencies, depend on the mesh. The four-phonon rates are sampled at random, so the lifetime and share of a mode that is scattered mostly that way can be far off.", "It would be 81% higher without four-phonon scattering, the same with one isotope of each element, and 1% lower by relaxation times, which treat every collision as resisting the flow. The rise without four-phonon scattering is more than those collisions' share suggests, partly since it rests on modes with little other scattering, which are sampled coarsely. Tunnelling between modes gives 52% of it, or 0.86 W/(m K), which is left out of the shares of the heat above. Our own correction for the longest sound waves, which phono3py's mesh samples poorly, gives 3% of the conductivity. In grains of 100 nm, whose walls scatter every phonon, it is 1.62 W/(m K), or 98% as much. That includes 0.86 W/(m K) of tunnelling, which was calculated again with the walls' scattering added to the modes' widths. Of the heat in those grains, tunnelling aside, half is carried below 74 cm⁻¹ and nine tenths below 613, and the lowest three branches carry 33%. With tunnelling, the conductivity within such a grain is 1.55 W/(m K) along a, 1.55 along b and 1.75 along c. Tunnelling isn't calculated again for the mean values without four-phonon scattering and with one isotope of each element, but is held at 0.86 W/(m K).", "By the fitted force constants, the lowest optical mode at Γ is 21 cm⁻¹, moving the atoms mostly perpendicular to c, with 73% of its kinetic energy on As and 23% on O; and the lowest mode of the waves that double the cell, at A, is 6 cm⁻¹, moving the atoms mostly perpendicular to c, with 68% of its kinetic energy on As and 21% on O. Under 40 cm⁻¹ the fit can be off by tens of cm⁻¹, and can hide a weak instability. A mode can be low because its atoms are heavy, so these shares needn't show which atom is held most loosely.", "At 600 K its phonons are strongly damped. Heat then also shifts their frequencies, which is left out, and can change the value by a third or more. The widths and the four-phonon share may be too high, and the conductivity too low, since the crystal has stiff bonds, with phonons up to 2141 cm⁻¹, and where such bonds swing, as in a molecular ion, this method can overstate four-phonon scattering.", "In its harmonic spectrum, by frozen waves, a mode at Γ or on the zone's boundary is too soft, beside the calculation's noise, to be sure of its frequency or that it's real."]}, "run_times": {"this_property": ["Drawing of randomly displaced supercells: 1 s on 4 vCPUs (AMD EPYC).", "r²SCAN single point, 48 runs: from 8 s (56 atoms, 6 k-points) to 19 s (70 atoms, 2×2×2 k-mesh) on 16 vCPUs (AMD EPYC), summing to 8.8 min.", "r²SCAN single point, 12 runs: from 16 s (42 atoms, 6 k-points) to 24 s (42 atoms, 2×2×2 k-mesh) on 4 vCPUs (AMD EPYC), summing to 4.0 min.", "r²SCAN DFPT permittivity and Born charges with their ground state (14 atoms, 75 k-points, further k-points of its own for the field's response): 13 s on 16 vCPUs (AMD EPYC).", "phono3py and FourPhonon, phonon Boltzmann transport with three-phonon scattering and randomly sampled four-phonon processes, after a fit of force constants to given forces (14 atoms, 605 three-phonon q-points): 3.1 min on 16 vCPUs (AMD EPYC).", "Together these used 3.5 vCPU-hours."]}}